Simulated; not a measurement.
{"step": "CO2* → CO* + O*", "covered_by": "CO*, 10 in the cell, or 9.1 a nm²", "face": "Ir(211)", "about": "Part of a network of reactions for the thermal atomic layer deposition of Ir on itself. The slab was cut from the crystal at rev-vdW-DF2's lattice (a = 3.859 Å), and is 8.5 Å thick, with its lowest 50% of atoms held. It has (111) terraces three atoms wide, between (100) steps. In rev-vdW-DF2's tests of this slab with Cl, CO and an adatom, a finer k-mesh than the energies' moved an energy of adsorption by up to 0.008 eV (0.4%), a wider cell (where the site was the same) by 0.009 eV (0.5%), and more held layers by 0.02 eV (1.2%), where the percentages are of those energies' mean size.", "method": "Plane-wave PAW DFT in our DFT code. rev-vdW-DF2 made the structures and vibrations, from starts that learned potentials proposed, and r²SCAN+rVV10, optB88-vdW and RPBE are single points on those structures. optB88-vdW is close kin to rev-vdW-DF2, so their agreement shows little. RPBE has no dispersion, so it binds large fragments too weakly, to the slab and to each other. A star marks what is adsorbed. Energies are electronic, with no zero-point energy unless they say so. PET-MAD ran with D3 dispersion. The slab is Ir72, with its lowest 36 atoms held, in a cell of 1.09 nm² by 25 Å, with a dipole correction. Its k-mesh is 2×2 shifted for structures and 3×3 shifted for energies, which are extrapolated from a Gaussian smearing of 0.2 eV. Each energy had a search for lower electronic states. rev-vdW-DF2's also tested for a magnet, and the other methods have spin only where it found one. In a bond or a structure the slab's atoms are marked (s) and the layer's (l), and z is from the slab's highest atom under the layer alone. Atoms count as bonded within 1.22 times the sum of their covalent radii plus 0.1 Å, and hollows of different stacking aren't told apart. Wavenumbers are with the slab held still, so by the reduced mass the stretch of a bond to one of its atoms is too low, by up to about half where that atom is much the lighter. The layer is held still too, so the stretch of a heavy atom's bond to one of its light atoms can be several times too low. The layer's copies are spectators, and whatever the equation names is added to them. Every structure has that same count, which stay whole on the slab but are arranged anew, and its energy is taken against the layer alone, as its own search arranged it, which needn't be the lowest way. What is added can squeeze the spectators into the rest of a small cell, which can cost more than on a wide face at this coverage. Only a metal atom that is added, bare or in a complex, may bond to spectators, and not if one of its ligands is their like. Any other bond to one counts as another species, and so as another step. Whether such a layer would form, or last at a process's temperature, isn't tested here. Each reactant and product is at its lowest found, in a cell of its own with the whole layer.", "the_layer_alone_in_rev-vdW-DF2": {"copies_by_their_bonds": {"C to 1 Ir": 10}}, "search": "The learned potential PET-MAD began 18 scans and 40 guesses with the bonds half made, tried tops in 64 further arrangements of the spectators, and refined the lowest. DFT tried 3 of its lowest paths, and a lower one may exist. Moves between sites, of the spectators too, are taken to be faster than the step.", "known_errors": ["Against 15 barriers of small molecules on Ru, Rh, Ir and NiAl, derived from measurements (three are those of functionals that match molecular beams, one of them RPBE), the mean absolute error was 0.41 eV (46% of the mean size) in rev-vdW-DF2, 0.50 (55%) in r²SCAN+rVV10, 0.35 (39%) in optB88-vdW and 0.16 (18%) in RPBE. On average rev-vdW-DF2 put the 7 from the gas 0.56 eV (77%) too low, the 5 splittings on the surface 0.29 eV (31%) too low and the 3 recombinations 0.28 eV (22%) too high. In rev-vdW-DF2, 29 differences between them of over 0.2 eV (0.87 on average) were 58% off, and 86% had the right sign. So rev-vdW-DF2 missed our pass mark (0.2 eV and 25%, with differences under 50% off and 85% right in sign). RPBE met it. Trends between faces are barely tested. No measured case had a halogen, a precursor or a large ligand, or was on Mo or a silicide.", "That check is of clean faces. Among spectators only two values were checked, water's binding among O on Ru and CO's barrier to burning among O on Rh (with 0.44 of a layer, against the measured 0.5), and the mean absolute error was 0.18 eV (20% of the mean size) in rev-vdW-DF2, 0.33 (37%) in r²SCAN+rVV10, 0.18 (21%) in optB88-vdW and 0.27 (30%) in RPBE. These are too few for a pass.", "A lower arrangement may exist. A fragment that is no step's reactant has seldom had such a start.", "Of 161 random states and tops on covered faces, a search twice as long from another seed found one lower by over 0.1 eV for 29 (18%), by 1.12 eV at most, and only a higher one for 25. It found one for 1 of the 2 that had none.", "In 14 random cases with no spin in the narrower cells, VASP's r²SCAN+rVV10 gave the saddles' heights over their two ends within 0.008 eV of this program's on average (1.0% of their mean size), and 0.04 eV at worst."], "outcome": "The top is a saddle that was converged on DFT's forces, with a negative curvature along its mode. DFT relaxations from its two sides gave the structures before and after it. Those could stop at 0.05 eV/Å, so either may be a shelf and no true minimum.", "top_above_the_reactants_eV": {"covered": {"rev-vdW-DF2": 1.07, "r²SCAN+rVV10": 0.95, "optB88-vdW": 1.16, "RPBE": 1.91, "range": "0.96 eV, 75% of their mean size (0.21 eV without RPBE)"}, "clean": {"rev-vdW-DF2": 0.4, "r²SCAN+rVV10": 0.41, "optB88-vdW": 0.39, "RPBE": 0.54}}, "top_above_the_free_molecule_eV": {"covered": {"rev-vdW-DF2": 0.89, "r²SCAN+rVV10": 0.66, "optB88-vdW": 0.87, "RPBE": 2.18, "range": "1.52 eV, 132% of their mean size (0.23 eV without RPBE)", "signs": "agree"}, "clean": {"rev-vdW-DF2": -0.23, "r²SCAN+rVV10": -0.38, "optB88-vdW": -0.22, "RPBE": 0.48}}, "top_above_the_products_eV": {"covered": {"rev-vdW-DF2": 0.72, "r²SCAN+rVV10": 0.74, "optB88-vdW": 0.74, "RPBE": 0.65, "range": "0.09 eV, 13% of their mean size (0.02 eV without RPBE)"}, "clean": {"rev-vdW-DF2": 1.66, "r²SCAN+rVV10": 1.81, "optB88-vdW": 1.67, "RPBE": 1.84}}, "reaction_energy_eV": {"covered": {"rev-vdW-DF2": 0.35, "r²SCAN+rVV10": 0.21, "optB88-vdW": 0.42, "RPBE": 1.26, "range": "1.05 eV, 187% of their mean size (0.21 eV without RPBE)", "signs": "agree"}, "clean": {"rev-vdW-DF2": -1.27, "r²SCAN+rVV10": -1.4, "optB88-vdW": -1.28, "RPBE": -1.3}}, "rise_of_the_top_from_the_clean_face_eV": {"rev-vdW-DF2": 1.11, "r²SCAN+rVV10": 1.04, "optB88-vdW": 1.09, "RPBE": 1.71, "range": "0.67 eV, 54% of their mean size (0.07 eV without RPBE)", "signs": "agree"}, "rates": {"about": "By transition-state theory, at kT/h over the highest in free energy of the top and the two sides, with no tunnelling, diffusion or count of equivalent paths. Where two fragments meet, a constant is per site, and is to be multiplied by both coverages. The adsorbate's atoms vibrate harmonically on a rigid slab, with imaginary modes and those under 50 cm⁻¹ raised to that, which understates the entropy of what is loosely bound. They leave out the layer's own vibrations and the entropy of its arrangements.", "°C": [200, 300, 400], "forward": {"rev-vdW-DF2_zero_point_change_to_the_top_eV": -0.06, "rev-vdW-DF2_prefactor_over_the_top_at_300_°C_per_s": "5.5e+10", "log10_rate_constant_per_s": {"rev-vdW-DF2": [-0.1, 1.8, 3.1], "r²SCAN+rVV10": [1.2, 2.9, 4.1], "optB88-vdW": [-1.0, 1.1, 2.5], "RPBE": [-8.9, -5.5, -3.1], "range": [10.1, 8.4, 7.2], "range_without_RPBE": [2.2, 1.8, 1.6]}}, "backward": {"rev-vdW-DF2_zero_point_change_to_the_top_eV": -0.02, "rev-vdW-DF2_prefactor_over_the_top_at_300_°C_per_s": "3.1e+12", "log10_rate_constant_per_s": {"rev-vdW-DF2": [5.0, 6.3, 7.3], "r²SCAN+rVV10": [4.9, 6.2, 7.2], "optB88-vdW": [4.8, 6.2, 7.1], "RPBE": [5.8, 7.0, 7.8], "range": [1.0, 0.8, 0.7], "range_without_RPBE": [0.2, 0.1, 0.2]}}, "from_the_gas": {"about": "Of an ideal gas that is trapped at every collision, and then either leaves or takes this step, on 15 sites a nm². It assumes a free way to where the path begins, which may be a ready hole in the layer, so the real chance may be orders of magnitude lower.", "collisions_per_site_and_s_at_10_Pa": [12000.0, 11000.0, 10000.0], "log10_chance_per_collision_if_the_way_in_is_free": {"rev-vdW-DF2": [-13.0, -11.3, -10.1], "r²SCAN+rVV10": [-10.6, -9.3, -8.4], "optB88-vdW": [-12.8, -11.2, -9.9], "RPBE": [-26.8, -22.7, -19.8], "range": [16.2, 13.4, 11.4], "range_without_RPBE": [2.4, 2.0, 1.7]}}}, "in_rev-vdW-DF2": {"apart": {"CO2*": "it lies clear of the slab", "CO*": "C to 1 Ir", "O*": "O to 2 Ir"}, "along_the_path": {"before": {"eV_against_the_top_on_the_structures_mesh": -0.16, "parting_C2–O3_Å": 1.39, "bonded": "C to 1 Ir; O to 2 Ir"}, "top": {"eV_against_the_top_on_the_structures_mesh": 0.0, "parting_C2–O3_Å": 1.74, "bonded": "C to 1 Ir; O to 2 Ir"}, "after": {"eV_against_the_top_on_the_structures_mesh": -0.56, "parting_C2–O3_Å": 2.7, "bonded": "C to 1 Ir; O to 2 Ir"}}, "at_the_top": {"bonds_to_the_slab_Å": {"C2–Ir(s)": [2.0], "O3–Ir(s)": [2.0, 2.08]}, "own_bonds_Å": {"O1–C2": 1.17, "C2–O3": 1.74}, "bader_charge_e": -0.77, "bader_charges_e": {"O1": -1.09, "C2": 1.1, "O3": -0.79}, "work_function_eV": {"the_layer_alone": 6.43, "with_it": 6.52}, "wavenumbers_cm-1": "374i 136 202 279 357 453 505 610 1864", "to_the_nearest_spectators_Å": ["C2–C(l) 2.79", "O3–C(l) 3.01", "C2–C(l) 3.06"], "structure_Å": "O1 0.00 0.00 2.08; C2 0.21 -0.12 0.93; O3 0.21 -1.78 0.42; Ir(s) 0.78 0.88 -0.71; Ir(s) 0.50 -1.64 -1.55; Ir(s) -1.04 -3.43 0.19; C(l) 2.78 -1.20 1.16; C(l) -1.37 -3.83 1.96; C(l) -1.77 2.21 1.13"}}, "notes": ["CO2* is bound differently on the clean face (C to 1 Ir; O to 1 Ir), so the two faces' values are of unlike states.", "In RPBE the reactant lies above the free molecule at this structure, so barriers and rates from that state mean little there."], "run_times": ["a search for a fragment's layers with the learned potential PET-MAD (116 atoms): 2,679 s on 16 vCPUs (AMD EPYC).", "anneals by molecular dynamics, and relaxations with a learned potential, and not DFT (92 atoms): 145 s on one shared H100.", "relaxations with a learned potential, and not DFT (92 atoms): 2 s on one shared H100.", "rev-vdW-DF2 relaxation of a slab in our DFT code, 5 runs (92 atoms): 121 to 552 s each on 16 vCPUs (AMD EPYC, Intel Xeon).", "rev-vdW-DF2 single point on a slab in our DFT code, with a search for lower electronic states, 3 runs (92 to 95 atoms): 45 to 848 s each on 16 vCPUs (AMD EPYC, Intel Xeon).", "a search for a fragment's poses with the learned potential PET-MAD (75 atoms): 327 s on 16 vCPUs (AMD EPYC).", "a search for a step's saddles with the learned potential PET-MAD, 2 runs (75 to 95 atoms): 751 to 1,062 s each on 16 vCPUs (AMD EPYC, Intel Xeon).", "a search for a fragment's poses among spectators with the learned potential PET-MAD (95 atoms): 376 s on 16 vCPUs (AMD EPYC).", "rev-vdW-DF2 search for a saddle and its ends in our DFT code, with the learned potential PET-MAD choosing the steps (95 atoms): 1,801 s on 16 vCPUs (Intel Xeon).", "r²SCAN+rVV10 single point on a slab in our DFT code, with a search for lower electronic states, 2 runs (92 to 95 atoms): 169 to 243 s each on 16 vCPUs (AMD EPYC).", "optB88-vdW single point on a slab in our DFT code, with a search for lower electronic states, 2 runs (92 to 95 atoms): 72 to 158 s each on 16 vCPUs (AMD EPYC, Intel Xeon).", "RPBE single point on a slab in our DFT code, with a search for lower electronic states, 2 runs (92 to 95 atoms): 74 to 161 s each on 16 vCPUs (AMD EPYC, Intel Xeon).", "rev-vdW-DF2 force constants of an adsorbate by finite differences in our DFT code (95 atoms): 706 s on 16 vCPUs (AMD EPYC)."]}